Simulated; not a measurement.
{"formula": "Y6Ru5Au", "space_group": "Immm", "property": "electric field gradients and quadrupole couplings", "method": {"name": "r²SCAN", "program": "dft", "known_error": "These runs use's own PAW data, which differ from the ground state's."}, "notes": ["The gradients are for atoms at rest. Vzz is the tensor's principal value of largest size. A coupling is the size of eQVzz/h, for the isotope's tabulated quadrupole moment Q (Stone, IAEA, INDC(NDS)-0833, 2021). A site's number counts its element's sites in the structure's order.", "Spin–orbit coupling is left out, which can move the gradients at and beside Au. In our tests it moved some heavy elements' by next to nothing, and Bi's in Bi₂Se₃ by over half."], "caution": "Some of these results are doubtful; see the notes after them.", "structure": {"cell": {"a": 4.839, "b": 6.879, "c": 14.454}, "sites": [["Y", "4g", 0, 0.2401, 0], ["Y", "8l", 0, 0.2552, 0.3298], ["Ru", "2b", 0, 0.5, 0.5], ["Ru", "4i", 0, 0, 0.1662], ["Ru", "4j", 0.5, 0, 0.3339], ["Au", "2c", 0.5, 0.5, 0]], "relaxed_in": "r²SCAN", "starting_structure": "a guess, made by putting other elements into another crystal's structure, and relaxing or resizing it with learned potentials"}, "values": {"sites": {"Y1": {"Vzz_1e21_V_per_m2": 0.94, "asymmetry": 0.27}, "Y2": {"Vzz_1e21_V_per_m2": 0.94, "asymmetry": 0.41}, "Ru1": {"Vzz_1e21_V_per_m2": 6.48, "asymmetry": 0.2, "isotope": "101Ru", "quadrupole_coupling_size_MHz": 72.0, "highest_NQR_line_MHz": 21.4}, "Ru2": {"Vzz_1e21_V_per_m2": null}, "Ru3": {"Vzz_1e21_V_per_m2": -2.69, "asymmetry": 0.57, "isotope": "101Ru", "quadrupole_coupling_size_MHz": 29.9, "highest_NQR_line_MHz": 8.5}, "Au": {"Vzz_1e21_V_per_m2": 5.92, "asymmetry": 0.02, "Vzz_axis": "along b", "isotope": "197Au", "quadrupole_coupling_size_MHz": 78.4, "highest_NQR_line_MHz": 39.2}}}, "ground_state": {"method": "r²SCAN", "program": "dft", "energy_above_hull_meV_per_atom": 17, "magnetic_order": "none"}, "notes_on_the_results": {"notes": ["In 10²¹ V/m², Vzz comes out as +0.39 (asymmetry 0.83) at Ru2. That isn't given as a value, since it changes much with the k-points.", "By Löwdin's projections in the DFT code, Au's d orbitals hold 9.56 electrons, and dxy + dx²−y² − (dxz + dyz)/2 − dz² is −0.01, with z along the axis of Vzz. These counts move charge from anions to cations, so they compare only between sites with like neighbours, and to about 0.03 electron. A positive imbalance makes Vzz more positive, but uneven p orbitals, which aren't counted, often outweigh it.", "The gradient at Au is less sure than the known error says. Those of linear gold(I) were 11 to 38% too small, and those of square-planar gold(III) up to 1.9 mm/s off, most of all where the measured one is near zero.", "At Y1, Y2, Ru1 and Ru3, a coarser mesh of k-points may change the gradient by up to a quarter, or by 0.04 × 10²¹ V/m² where it is small.", "Where the asymmetry is near 1, Vzz's sign and axis say little."]}, "run_times": {"this_property": ["r²SCAN single point with electric field gradients (12 atoms, 960 k-points): 89 s on 4 vCPUs (Intel Xeon).", "r²SCAN single point with electric field gradients on a coarser k-mesh as a check (12 atoms, 432 k-points): 29 s on 4 vCPUs (Intel Xeon).", "r²SCAN single point (12 atoms, 432 k-points): 16 s on 16 vCPUs (AMD EPYC).", "Together these used 12 vCPU-minutes."]}}